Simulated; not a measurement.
{"material": "amorphous La oxynitride with 21% N", "nominal_atomic_percent": {"La": 42.42, "N": 12.09, "O": 45.49}, "how_its_cells_were_made": "The learned potential PET-MAD-S 1.6 cooled 6 melts of about 99 atoms (starting temperature 3800 to 4100 K) at 85 to 270 K/ps, with its pressure corrected to DFT's, to 45% of their starting temperature, and then to 300 K in a few ps. VASP, in r²SCAN+rVV10 without spin, then relaxed each glass's atoms and volume at 0 K. Springs kept the hot anions from pairing. So fast a quench leaves more disorder than a real glass has, and the composition may really crystallise or unmix.", "remarks": ["Some of these results are doubtful; see the notes after them."], "cell": "Number 4 of 5. One cell's values scatter about the glass's.", "atoms_in_the_cell": {"La": 42, "N": 12, "O": 45}, "structure": {"method": "A learned potential's quench, last relaxed in r²SCAN+rVV10 by our DFT code.", "cubic_cell_side_angstrom": 12.187, "positions_angstrom": {"La": [[0.21, 8.68, 11.32], [3.3, 7.41, 9.06], [11.3, 2.24, 9.56], [5.03, 4.13, 11.23], [7.11, 10.23, 1.44], [10.01, 6.39, 5.16], [10.72, 2.86, 5.97], [9.81, 7.84, 1.81], [10.46, 5.17, 11.69], [1.89, 1.82, 7.14], [2.02, 2.03, 11.55], [7.24, 4.01, 4.99], [3.53, 10.2, 11.67], [9.58, 8.48, 7.93], [1.08, 8.25, 2.61], [12.16, 11.2, 8.27], [5.11, 1.11, 5.14], [8.31, 0.99, 3.27], [7.91, 4.8, 8.53], [4.47, 7.11, 2.25], [5.19, 0.87, 1.49], [8.48, 1.92, 11.7], [1.63, 4.82, 5.04], [1.34, 0.62, 3.7], [8.43, 0.41, 7.31], [9.25, 10.65, 10.84], [11.71, 11.82, 0.92], [3.95, 10.36, 3.52], [1.78, 5.73, 0.3], [5.74, 7.09, 5.8], [3.52, 10.72, 7.28], [0.26, 5.45, 8.66], [6.88, 7.14, 11.26], [6.28, 9.4, 9.1], [7.23, 9.99, 4.89], [7.69, 4.82, 1.88], [0.9, 8.27, 6.28], [4.2, 4.25, 7.67], [10.75, 10.54, 4.36], [4.1, 3.73, 2.98], [11.19, 3.1, 2.55], [5.03, 1.11, 9.58]], "N": [[10.55, 1.02, 7.68], [8.65, 6.4, 0.39], [9.59, 3.48, 0.9], [11.89, 6.8, 0.84], [2.26, 5.9, 7.2], [7.62, 0.25, 0.83], [6.79, 2.84, 10.12], [6.2, 2.73, 2.9], [2.66, 8.11, 0.88], [6.17, 5.08, 6.83], [3.61, 0.64, 3.34], [7.41, 9.38, 11.42]], "O": [[0.22, 3.43, 7.6], [1.17, 10.77, 11.7], [10.93, 9.51, 9.61], [11.6, 4.84, 4.52], [1.53, 11.87, 6.34], [8.01, 7.08, 9.15], [4.78, 8.51, 7.47], [4.14, 1.0, 7.37], [2.49, 5.68, 2.85], [11.24, 9.84, 6.61], [7.99, 8.07, 6.11], [9.32, 3.04, 3.95], [5.04, 10.91, 5.59], [10.62, 9.72, 0.41], [0.57, 10.65, 2.88], [4.78, 10.63, 1.33], [1.33, 6.79, 10.31], [0.76, 1.62, 1.46], [10.42, 0.59, 11.15], [4.65, 11.0, 9.32], [1.74, 9.35, 8.17], [3.56, 2.93, 9.69], [4.84, 5.64, 9.59], [4.71, 8.45, 10.56], [0.54, 3.96, 11.12], [1.1, 1.0, 9.24], [11.3, 6.96, 7.24], [8.86, 9.78, 3.12], [10.75, 0.63, 3.03], [0.7, 2.46, 4.92], [5.66, 5.74, 0.76], [5.43, 5.57, 3.86], [5.71, 8.72, 3.52], [10.13, 4.33, 9.49], [2.5, 8.62, 4.51], [8.64, 6.21, 3.38], [3.35, 3.53, 0.63], [6.4, 11.76, 3.42], [11.37, 8.15, 4.16], [7.25, 1.85, 5.85], [3.96, 0.64, 11.61], [9.13, 4.54, 6.51], [3.5, 3.31, 5.46], [8.27, 10.58, 8.55], [8.85, 11.66, 5.28]]}}, "density": {"method": "The volume that VASP's r²SCAN+rVV10 gave after the learned potential's quench.", "known_error": "It was 4% from the measured density (root mean square) in 45 oxide glasses and dense films.", "g_per_cm3": 6.17}, "thermal_conductivity": {"method": "Calculated by the harmonic theory of Allen and Feldman, in r²SCAN+rVV10 without spin, by our plane-wave PAW DFT code. That relaxed the cell's atoms again at its volume, to 0.003 eV/Å, and found its force constants by perturbation theory, at 500 eV and Γ. They were interpolated to 4×4×4 wavevectors, with the long-ranged forces of the Born charges. A mode's diffusivity sums its couplings to the others by the heat flux, and we gave that sum's delta function a Gaussian's standard deviation of 0.74 meV, which is four spacings of the lower half of the modes. The modes have Bose–Einstein statistics, and the structure is frozen at every temperature. Anharmonicity, the long free paths of sound waves, any electrons' heat and a film's interfaces are left out.", "known_error": "It usually reads low, and it failed its check on films. For about 55 bulk oxide glasses at room temperature, it gave a median 0.8 of the measured value, and 0.65 to 1.1 for eight in ten. About a quarter of those were measured as diffusivities, which we multiplied by our own heat capacities. For 19 oxide and nitride films the median was 0.8 too, but that range was 0.5 to 1.6, and it predicted the changes between one laboratory's films no better than assuming none. In–Zn and In–Ga–Zn oxides read 0.45 to 0.75, and no oxide of Hf or Zr could be checked. Other temperatures are nearly unchecked, and the cold values can be much lower still, as Si₃N₄'s was at 100 K.", "at_300_k_w_per_m_k": 0.715, "along_x_y_and_z_at_300_k_w_per_m_k": [0.712, 0.739, 0.693], "by_temperature_w_per_m_k": {"100 K": 0.453, "150 K": 0.572, "200 K": 0.643, "250 K": 0.687, "300 K": 0.715, "400 K": 0.746, "500 K": 0.762, "600 K": 0.771}}, "dielectric_response": {"method": "Perturbation theory in r²SCAN+rVV10 by our DFT code, on a shifted 2×2×2 mesh, with the ions' part from the harmonic modes at Γ. One soft mode can dominate that part in a cell.", "known_error": "These weren't themselves checked against measurements. In 356 oxide cells both constants were a median 2% above those of a method in VASP, whose static constant erred by about 25% against measured oxides. That one was 1.6 to 1.8 times too high for five of nine films with much La or Zr, and only 0.4 to 0.6 of the four highest measured constants, those of Nb₂O₅, SrTa₂O₆, LaLuO₃ and a bismuth borate.", "electronic_dielectric_constant": 5.07, "static_dielectric_constant": 31.5, "mean_born_charges_e": {"La": 3.98, "N": -3.46, "O": -2.8}}, "notes_on_the_results": {"remarks": ["2 of the 6 melts showed Bragg peaks at first, and ended amorphous only when cooled again, faster.", "1 of the 6 melts ended with crystallites or stacked layers, and is left out."]}, "run_times": ["r²SCAN+rVV10 relaxation, perturbation theory with a field and Allen–Feldman sums in our DFT code (99 atoms): 740 s on 16 vCPUs (AMD EPYC)."]}